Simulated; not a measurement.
{"formula": "CaCo2Ge2", "space_group": "I4/mmm", "property": "vacancy", "of": {"defect": "Ca vacancy", "charge": 0}, "method": {"name": "r²SCAN supercell, relaxed in a fixed cell", "program": "dft", "known_error": "In 25 pure metals the vacancy's energy was 0.3 eV from the measured one on average and up to 1.1 eV off; no alloy or metallic compound was checked, and of magnetic compounds only two oxides, whose O vacancies were 0.3 and 0.9 eV too high."}, "notes": ["It is in an antiferromagnetic supercell of 80 atoms that repeats every 11.2 Å.", "In the compound the chemical potential of Ca is at most its element's, and wherever it is lower, the vacancy costs less by as much."], "caution": "The crystal's structure or ground state is in some doubt; see the notes after the results.", "values": {"formation_energy_with_its_atom_put_in_its_element_eV": 3.42, "the_same_with_no_atom_moved_eV": 3.51, "element_as": "fcc Ca (space group Fm-3m)", "change_of_net_moment_muB": 0.0}, "structure": {"cell": {"a": 3.946, "c": 10.279}, "sites": [["Ca", "2a", 0, 0, 0], ["Co", "4d", 0, 0.5, 0.25], ["Ge", "4e", 0, 0, 0.368]], "relaxed_in": "r²SCAN", "starting_structure": "a calculated one from the Materials Project"}, "ground_state": {"method": "r²SCAN", "program": "dft", "energy_above_hull_meV_per_atom": 0, "magnetic_order": "antiferromagnetic", "kind_of_order_is_decided_in_this_method": false}, "notes_on_the_results": {"notes": ["Relaxing moves the nearest atoms: 8 Ge by 0.06 Å inwards; 8 Co by 0.02 Å outwards.", "A learned potential (PET-OMat) gave DFT its first guess, and found no other low minimum by pushing the atoms around this vacancy.", "The remaining notes are on the crystal's structure and ground state.", "The magnetic order is undecided, since the lowest states are too close to rank with confidence. DFT often gives a metal weak moments that the real one lacks, so this one's may not be real."]}, "run_times": {"this_property": ["The learned potential PET-OMat, relaxations of a supercell with a vacancy (79 atoms, 1 defect position): 45 s on 16 vCPUs (AMD EPYC).", "r²SCAN relaxation in a fixed cell, 2 runs (16 k-points, spin-polarised, 4 steps): 1.9 min (80 atoms) and 2.0 min (79 atoms) on 16 vCPUs (AMD EPYC).", "r²SCAN single point, 3 runs (spin-polarised): from 27 s (10 atoms, 1,176 k-points) to 5.7 min (79 atoms, 147 k-points) on 16 vCPUs (AMD EPYC), summing to 7.5 min.", "r²SCAN single point (10 atoms, 128 k-points, spin-polarised): 12 s on 4 vCPUs (AMD EPYC).", "Together these used 3.2 vCPU-hours.", "Its runs, timed or not, include those on the perfect crystal, but not any shared ones behind its element's energy."]}}